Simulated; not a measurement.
{"fragment": "Cl", "formula": "Cl", "covered_by": "O*, 6 in the cell, or 5.3 a nm²", "face": "Mo(110)", "about": "Part of a network of reactions for the thermal atomic layer deposition of Mo on itself. The slab was cut from the crystal at rev-vdW-DF2's lattice (a = 3.149 Å), and is 6.7 Å thick, with its lowest 50% of atoms held. In rev-vdW-DF2's tests of this slab with Cl, CO and an adatom, a finer k-mesh than the energies' moved an energy of adsorption by up to 0.03 eV (1.5%), a wider cell (where the site was the same) by 0.02 eV (0.8%), and more held layers by 0.02 eV (0.9%), where the percentages are of those energies' mean size. ", "method": "Plane-wave PAW DFT in our DFT code. rev-vdW-DF2 made the structures and vibrations, from starts that learned potentials proposed, and r²SCAN+rVV10, optB88-vdW and RPBE are single points on those structures. optB88-vdW is close kin to rev-vdW-DF2, so their agreement shows little. RPBE has no dispersion, so it binds large fragments too weakly, to the slab and to each other. A star marks what is adsorbed. Energies are electronic, with no zero-point energy unless they say so. PET-MAD ran with D3 dispersion. The slab is Mo64, with its lowest 32 atoms held, in a cell of 1.12 nm² by 22.5 Å, with a dipole correction. Its k-mesh is 2×2 shifted for structures and 3×3 for energies, which are extrapolated from a Gaussian smearing of 0.2 eV. Each energy had a search for lower electronic states. rev-vdW-DF2's also tested for a magnet, and the other methods have spin only where it found one. In a bond or a structure the slab's atoms are marked (s) and the layer's (l), and z is from the slab's highest atom under the layer alone. Atoms count as bonded within 1.22 times the sum of their covalent radii plus 0.1 Å, and hollows of different stacking aren't told apart. Wavenumbers are with the slab held still, so by the reduced mass the stretch of a bond to one of its atoms is too low, by up to about half where that atom is much the lighter. The layer is held still too, so the stretch of a heavy atom's bond to one of its light atoms can be several times too low. The layer's copies are spectators, and whatever the equation names is added to them. Every structure has that same count, which stay whole on the slab but are arranged anew, and its energy is taken against the layer alone, as its own search arranged it, which needn't be the lowest way. What is added can squeeze the spectators into the rest of a small cell, which can cost more than on a wide face at this coverage. Only a metal atom that is added, bare or in a complex, may bond to spectators, and not if one of its ligands is their like. Any other bond to one counts as another species, and so as another step. Whether such a layer would form, or last at a process's temperature, isn't tested here.", "the_layer_alone_in_rev-vdW-DF2": {"copies_by_their_bonds": {"O to 3 Mo": 6}}, "known_errors": ["Against 9 binding energies of H, O and small molecules on Ru, Rh and Ir, derived from measurements, the mean absolute error was 0.33 eV (29% of the mean size) in rev-vdW-DF2, 0.49 (43%) in r²SCAN+rVV10, 0.33 (29%) in optB88-vdW and 0.29 (25%) in RPBE. In rev-vdW-DF2, all of them were too strong. RPBE's error is mostly that of NH₃ and two alkanes, which it binds too weakly or not at all. In rev-vdW-DF2, 7 differences between them of over 0.2 eV (0.61 on average) were 25% off, and 100% had the right sign. So rev-vdW-DF2 missed our pass mark (0.2 eV and 25%, with differences under 50% off and 85% right in sign). Trends between faces are barely tested. No measured case had a halogen, a precursor or a large ligand, or was on Mo or a compound.", "That check is of clean faces. Among spectators only two values were checked, water's binding among O on Ru and CO's barrier to burning among O on Rh (with 0.44 of a layer, against the measured 0.5), and the mean absolute error was 0.18 eV (20% of the mean size) in rev-vdW-DF2, 0.33 (37%) in r²SCAN+rVV10, 0.18 (21%) in optB88-vdW and 0.27 (30%) in RPBE. These are too few for a pass.", "A lower arrangement may exist. A fragment that is no step's reactant has seldom had such a start.", "Of 161 random states and tops on covered faces, a search twice as long from another seed found one lower by over 0.1 eV for 29 (18%), by 1.12 eV at most, and only a higher one for 25. It found one for 1 of the 2 that had none.", "In 14 random cases with no spin in the narrower cells, VASP's r²SCAN+rVV10 gave the saddles' heights over their two ends within 0.008 eV of this program's on average (1.0% of their mean size), and 0.04 eV at worst."], "search": "The learned potential PET-MAD relaxed 56 starts, and then 32 changes to the lowest. Another learned potential relaxed the lowest again. DFT relaxed 3 of the proposed structures.", "reaction": "Cl(g) → Cl*", "its_energy_eV": {"covered": {"rev-vdW-DF2": -4.15, "r²SCAN+rVV10": -4.31, "optB88-vdW": -4.09, "RPBE": -3.53, "range": "0.78 eV, 19% of their mean size (0.22 eV without RPBE)", "signs": "agree"}, "clean": {"rev-vdW-DF2": -4.42, "r²SCAN+rVV10": -4.57, "optB88-vdW": -4.37, "RPBE": -3.83}}, "rise_from_the_clean_face_eV": {"rev-vdW-DF2": 0.27, "r²SCAN+rVV10": 0.26, "optB88-vdW": 0.28, "RPBE": 0.3, "range": "0.04 eV, 14% of their mean size (0.02 eV without RPBE)", "signs": "agree"}, "in_rev-vdW-DF2": {"bonded": "Cl to 3 Mo", "bonded_on_the_clean_face": "Cl to 3 Mo", "bonds_to_the_slab_Å": {"Cl1–Mo(s)": [2.5, 2.6, 2.61]}, "bader_charge_e": -0.55, "work_function_eV": {"the_layer_alone": 5.03, "with_it": 5.08}, "wavenumbers_cm-1": "128 153 242", "to_the_nearest_spectators_Å": ["Cl1–O(l) 2.99", "Cl1–O(l) 3.50", "Cl1–O(l) 3.52"], "structure_Å": "Cl1 0.00 0.00 1.96; Mo(s) -1.52 -0.79 -0.02; Mo(s) 1.32 -0.95 0.06; Mo(s) 0.52 1.57 -0.05; O(l) 0.94 -2.72 1.12; O(l) 0.82 3.30 1.13; O(l) -2.84 -1.91 1.13"}, "run_times": ["a search for a fragment's layers with the learned potential PET-MAD (89 atoms): 1,288 s on 16 vCPUs (AMD EPYC).", "anneals by molecular dynamics, and relaxations with a learned potential, and not DFT (70 atoms): 113 s on one shared H100.", "relaxations with a learned potential, and not DFT, 2 runs (70 to 71 atoms): 1 to 2 s each on one shared H100.", "rev-vdW-DF2 relaxation of a slab in our DFT code, 7 runs (70 to 71 atoms): 38 to 173 s each on 16 vCPUs (AMD EPYC, Intel Xeon).", "rev-vdW-DF2 single point on a slab in our DFT code, with a search for lower electronic states, 3 runs (70 to 71 atoms): 17 to 299 s each on 16 vCPUs (AMD EPYC).", "a search for a fragment's poses with the learned potential PET-MAD (65 atoms): 40 s on 16 vCPUs (AMD EPYC).", "a search for a fragment's poses among spectators with the learned potential PET-MAD (71 atoms): 155 s on 16 vCPUs (Intel Xeon).", "r²SCAN+rVV10 single point on a slab in our DFT code, with a search for lower electronic states, 2 runs (70 to 71 atoms): 161 to 371 s each on 16 vCPUs (AMD EPYC, Intel Xeon).", "optB88-vdW single point on a slab in our DFT code, with a search for lower electronic states, 2 runs (70 to 71 atoms): 37 to 68 s each on 16 vCPUs (AMD EPYC, Intel Xeon).", "RPBE single point on a slab in our DFT code, with a search for lower electronic states, 2 runs (70 to 71 atoms): 27 to 33 s each on 16 vCPUs (AMD EPYC).", "rev-vdW-DF2 force constants of an adsorbate by finite differences in our DFT code (71 atoms): 84 s on 16 vCPUs (AMD EPYC)."]}